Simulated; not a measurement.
{"formula": "InAlCrF6", "space_group": "C2", "property": "Bader charges", "method": {"name": "r²SCAN+U (U = 1 eV on Cr), with Bader's analysis of the density", "program": "our DFT code", "known_error": "In our tests on over 100 crystals, our DFT code's and VASP's mean charges of an element differed by 0.01 e in the median, and by about 0.3 e at most, in perchlorates, where our DFT code's match a calculation with all the electrons."}, "notes": ["A Bader charge is not an oxidation state: in a salt it's usually smaller, and in an alloy it also counts how the atoms share the space.", "Our own script averages the atoms' charges, and gives any maximum of the density on a bond between two like atoms of a non-metal or metalloid to those atoms.", "The remaining notes are on the crystal's structure and ground state.", "In our tests on five chlorides and bromides, the gap in r²SCAN with a U was up to 1.5 eV too narrow. We have tested no fluoride, whose gap may be several eV too narrow.", "r²SCAN+U can choose the wrong magnetic order, or give one to a crystal that really has none."], "caution": "The crystal's structure or ground state is in some doubt; see the notes after the results.", "structure": {"cell": {"a": 5.537, "b": 8.86, "c": 5.88, "beta": 91.19}, "sites": [["In", "2a", 0, 0, 0], ["Al", "2b", 0, 0.3226, 0.5], ["Cr", "2b", 0, 0.6607, 0.5], ["F", "4c", 0.1165, 0.4801, 0.6758], ["F", "4c", 0.1304, 0.189, 0.6928], ["F", "4c", 0.2144, 0.816, 0.6516]], "relaxed_in": "r²SCAN+U (U = 1 eV on Cr)", "starting_structure": "a calculated one from the Alexandria database"}, "values": {"mean_charges_e": {"In": 0.98, "Al": 2.63, "Cr": 1.6, "F": -0.87}, "mean_basin_volumes_Å3": {"In": 31.5, "Al": 3.0, "Cr": 11.4, "F": 15.6}}, "ground_state": {"method": "r²SCAN+U", "program": "our DFT code", "energy_above_hull_meV_per_atom": 105, "magnetic_order": "ferromagnetic", "kind_of_order_is_decided_in_this_method": false}, "notes_on_the_results": {"notes": ["The basins leave out 3% of the cell, where the density is under 0.001 electrons per bohr³.", "The remaining notes are on the crystal's structure and ground state.", "The magnetic order is undecided, since the lowest states are too close to rank with confidence.", "The gap depends on the order: in r²SCAN+U and on the same k-points, another state, with opposed spins and no net moment, has a gap that is 0.07 eV wider."]}, "run_times": {"this_property": ["Our DFT code, r²SCAN+U single point with Bader charges (9 atoms, 360 k-points, spin-polarised): 29 s on 16 vCPUs (AMD EPYC)."]}}